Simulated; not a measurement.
{"formula": "LaSnF5", "space_group": "C2/c", "property": "orbital make-up of the electronic states", "method": {"name": "r²SCAN, with Löwdin's projections of the states", "program": "our DFT code", "known_error": "In our tests on 61 crystals, our DFT code and VASP agreed within 0.05 eV on a centre and 1 point on a share nine times in ten, but another choice of orbitals often changes a share by 10 to 60% of itself, and typically moves a centre by 0.1 eV, or by 0.3 for an early metal's d and 0.7 for a metal's p."}, "notes": ["Our DFT code projects the states on free atoms' orbitals, made orthogonal by Löwdin's method, and our own script averages over energy, so counts and shares are approximate.", "A shell's centre is the mean energy of the middle 80% of its filled states, over all its element's atoms, and its marks are the means around their 10% and 90% points. Its count includes its share of the bonds, so a formally empty shell has one too.", "What a shell has below the lowest energy that is counted, as in the 2s bands of N, O and F, is left out, so its count can be short.", "Energies are from the valence-band top, and states are counted down to −12 eV, or −17 for Sn 5s. A shell may have gaps between its marks, so its centre is a mean and needn't be a level. Weight in a distant band can pull a mark far out, and the centre too.", "The shares of the highest filled and the lowest empty state are means over any states that are degenerate with them. Those within 0.3 eV can differ, since a flatter band nearby can outweigh that state.", "The rest of the states lies in shells that aren't named, such as most elements' outer s, or in no orbital, as between the atoms. Most metals' empty p shells aren't projected on, so their neighbours' counts and shares take in part of that weight.", "The d shell of La is wide enough to take in part of the neighbours' states, so its weight in the filled states can be too high.", "The f shell of La is empty in the free atom, so its count is mixed in from other states, and its weight in the filled states depends much on the projection.", "r²SCAN puts the empty f levels of La too low, so their share of the lowest empty states can be too high.", "These states are calculated without spin–orbit coupling, which would split Sn 5p.", "The remaining notes are on the crystal's structure and ground state.", "The gap of a halide in r²SCAN is typically 25 to 35% too narrow, by our tests."], "values": {"filled_shells": {"La 5d": {"electrons_per_atom": 0.9, "centre_eV": -4.07, "lower_mark_eV": -5.1, "upper_mark_eV": -2.7}, "La 4f": {"electrons_per_atom": 0.2, "centre_eV": -3.39, "lower_mark_eV": -4.4, "upper_mark_eV": -2.1}, "Sn 5s": {"electrons_per_atom": 1.7, "centre_eV": -2.82, "lower_mark_eV": -6.8, "upper_mark_eV": -0.2}, "Sn 5p": {"electrons_per_atom": 0.8, "centre_eV": -3.06, "lower_mark_eV": -4.9, "upper_mark_eV": -0.2}, "F 2p": {"electrons_per_atom": 5.5, "centre_eV": -3.57, "lower_mark_eV": -4.9, "upper_mark_eV": -2.8}}, "shares_within_0.3_eV_of_the_valence_band_top_percent": {"Sn 5s": 48, "F 2p": 32, "Sn 5p": 15, "La 5d": 2, "La 4f": 1, "the rest": 3}, "shares_within_0.3_eV_of_the_conduction_band_bottom_percent": {"Sn 5p": 62, "La 4f": 15, "F 2p": 7, "La 5d": 6, "the rest": 10}, "shares_of_the_highest_filled_state_percent": {"Sn 5s": 48, "F 2p": 34, "Sn 5p": 14, "La 4f": 1, "the rest": 2}, "shares_of_the_lowest_empty_state_percent": {"Sn 5p": 66, "La 5d": 13, "F 2p": 8, "the rest": 13}}, "structure": {"cell": {"a": 9.171, "b": 7.633, "c": 9.032, "beta": 109.49}, "sites": [["La", "4a", 0, 0, 0], ["Sn", "4e", 0, 0.4842, 0.25], ["F", "4e", 0, 0.9281, 0.25], ["F", "8f", 0.0502, 0.2868, 0.1126], ["F", "8f", 0.2407, 0.4288, 0.4067]], "relaxed_in": "r²SCAN", "starting_structure": "a calculated one from the Alexandria database"}, "ground_state": {"method": "r²SCAN", "program": "our DFT code", "energy_above_hull_meV_per_atom": 151, "magnetic_order": "none"}, "run_times": {"this_property": ["Our DFT code, r²SCAN single point with density of states (14 atoms, 75 k-points, 700-point k-mesh for the density of states): 30 s on 16 vCPUs (AMD EPYC)."]}}